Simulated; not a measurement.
{"material": "HfO2 with Zr on 75% of the cation sites, with the dopants filling adjacent cation planes in turn, normal to the polar phase's c axis, stress-free", "series": ["HfO2 with n Zr on cation sites, in a cell of 32 formula units, with the dopants filling adjacent cation planes in turn, normal to the polar phase's c axis, stress-free: the number n changes", "HfO2 with 24 Zr on cation sites, in a cell of 32 formula units, stress-free: the dopants' arrangement changes"], "method": "Plane-wave PAW DFT in our DFT code, with static nuclei, in a neutral periodic cell of 32 formula units, Zr24Hf8O64. Structures were searched with the learned potential PET-MAD, which also proposed the steps, and relaxed on r²SCAN+rVV10's forces at the k-point (¼, ¼, ¼). Values in r²SCAN, PBEsol and LDA are each relaxed again in that functional, on its own lattice, and HSE06's are single points on the r²SCAN+rVV10 structures. Energies, gaps and charges are taken on four k-points that include Γ, after a search for lower electronic states, which also tries spin in the main method, and in the others if the gap is narrow. A gap is between the last filled and the first empty level there, a defect's included. The smooth cutoff is centred at 570 eV, or 510 eV in HSE06. The cell's edges are free and its angles held, but for the monoclinic phase's own. The polar phase's long axis is a, its polar and spacer layers alternate along b, and its polar axis is c. Space groups are those of the pure oxides. Each phase was tested for a plateau by relaxing its atoms further, towards 0.001 eV/Å, and then its cell if they moved, and any fall of over 0.5 meV per formula unit was kept. Coordinations are Hoppe's effective ones, with their weighted bond lengths. The search for the tetragonal phase leans against forms in which Hf and Zr lose their eighth bond, and of two searches for a sevenfold phase, one that keeps it whole is preferred to one that half collapses. Two cells' levels are lined up by the mean electrostatic potential at their O atoms. There is no vibrational, surface or interface energy.", "known_errors": ["The checks against measurements give mean differences, for r²SCAN+rVV10 unless another method is named. Our marks were set beforehand. A value's is in brackets, and changes between compositions or stresses have to be within 50% of their size, with 80% going the right way.", "The polar phase's lattice constants, against measured ones of HfO2 with Ce, Y or Zr and of ZrO2: 0.6% off on 16 values (mark 1%). This met our marks.", "The HSE06 gap, against a film of Hf0.5Zr0.5O2: 6% too high on 1 value (mark 10%). This met our marks.", "The tetragonal phase's energy over the monoclinic's at 0 K, against the heats of that change in hot HfO2 and ZrO2: 28% too high on 2 values (mark 30%); the change is 98% off. This missed our marks.", "Whether the dopants with which one lab found a high remanent polarisation (Y, La, Sr, Ba, Nd, Sm and Er) favour polar over monoclinic HfO2, at 6.25%, more than those with a low one (Al, Ga, In, Mg, Co and Ni): 42 of 42 pairs go the right way. This met our marks. The order within either group wasn't tested.", "Which way HfO2's phases move with more Y, Sr, Ba, Mg or Ce, against experiment: 5 of 6 go the right way. This met our marks. The wrong one is Mg's.", "Other dopants weren't checked, nor the effects of vacancies or strain.", "VASP's r²SCAN+rVV10 differs by 6% on 23 energies (of 36 meV per formula unit on average).", "In undoped crystals, on 33 energies (of 47 meV per formula unit on average), the differences from the RPA are 6% for r²SCAN+rVV10, 33% for r²SCAN, 13% for PBEsol, 35% for LDA and 50% for HSE06.", "A doped cell's stress-free phases are searched twice, the second time harder. So a lower form may remain.", "Another quasi-random arrangement of the dopants changed 84 energies between phases by 24% on average, and 28 meV per formula unit at most."], "doubts": ["Some of these results are doubtful; see the notes after them."], "energy_over_the_polar_phase_meV_per_formula_unit": {"monoclinic (P2₁/c)": {"r²SCAN+rVV10": -36.4, "r²SCAN": -52.9, "PBEsol": -54.4, "LDA": -41.7, "HSE06": -63.7, "methods_agree_on_the_sign": "yes"}, "antipolar orthorhombic (Pbca)": {"r²SCAN+rVV10": -15.3, "r²SCAN": -11.5, "PBEsol": -12.5, "LDA": -14.5, "HSE06": -8.9, "methods_agree_on_the_sign": "yes"}, "tetragonal (P4₂/nmc)": {"r²SCAN+rVV10": 40.5, "r²SCAN": 43.6, "PBEsol": 38.5, "LDA": 24.7, "HSE06": 43.3, "methods_agree_on_the_sign": "yes"}, "non-polar orthorhombic (Pbcn)": {"r²SCAN+rVV10": 99.0, "r²SCAN": 59.2, "PBEsol": 96.3, "HSE06": 31.6, "methods_agree_on_the_sign": "yes among these, but there is no value in LDA"}}, "lowest_of_these": {"r²SCAN+rVV10": "monoclinic", "r²SCAN": "monoclinic", "PBEsol": "monoclinic", "LDA": "monoclinic", "HSE06": "monoclinic"}, "changes": {"from": "HfO2 with Zr on 75% of the cation sites, stress-free", "the polar phase's own energy, in meV per formula unit": {"r²SCAN+rVV10": -0.2, "r²SCAN": -0.2, "PBEsol": -0.2, "LDA": -0.2, "HSE06": -0.2, "methods_agree_on_the_sign": "too close to tell"}, "the monoclinic (P2₁/c) phase's energy over the polar phase's, in meV per formula unit": {"r²SCAN+rVV10": 0.0, "r²SCAN": 0.1, "PBEsol": 0.1, "LDA": 0.0, "HSE06": 0.2, "methods_agree_on_the_sign": "too close to tell"}, "the antipolar orthorhombic (Pbca) phase's energy over the polar phase's, in meV per formula unit": {"r²SCAN+rVV10": 0.0, "r²SCAN": 0.0, "PBEsol": 0.1, "LDA": 0.0, "HSE06": 0.1, "methods_agree_on_the_sign": "too close to tell"}, "the tetragonal (P4₂/nmc) phase's energy over the polar phase's, in meV per formula unit": {"r²SCAN+rVV10": 0.3, "r²SCAN": 0.3, "PBEsol": 0.3, "LDA": 0.1, "HSE06": 0.5, "methods_agree_on_the_sign": "too close to tell"}, "the non-polar orthorhombic (Pbcn) phase's energy over the polar phase's, in meV per formula unit": {"r²SCAN+rVV10": -0.2, "r²SCAN": -0.2, "PBEsol": -0.2, "HSE06": -0.2, "methods_agree_on_the_sign": "too close to tell among these, but there is no value in LDA", "note": "The other case's record lists a doubt on this."}, "the polar phase's gap, in eV": {"r²SCAN+rVV10": -0.02, "r²SCAN": -0.02, "PBEsol": -0.02, "LDA": -0.02, "HSE06": -0.03, "methods_agree_on_the_sign": "too close to tell"}, "the polar phase's last filled and first empty levels, in eV": {"HSE06": [0.0, -0.03]}}, "phases": {"polar orthorhombic (Pca2₁)": {"search": "PET-MAD relaxed 3 starts, of which 3 kept this phase, and r²SCAN+rVV10 refined 2.", "r²SCAN+rVV10": {"a_b_c_A": [5.26, 5.05, 5.073], "volume_per_cation_site_A3": 33.69, "by_element": {"Zr": {"coordination": 6.8, "bond_A": 2.146, "bader_charge_e": 2.69}, "Hf": {"coordination": 6.8, "bond_A": 2.134, "bader_charge_e": 2.73}, "O": {"coordination": 3.4, "bond_A": 2.142, "bader_charge_e": -1.35}}, "mean_anion_shifts_from_fluorite_A": {"tetragonal_along_a": 0.356, "polar_along_c": 0.287, "antipolar_along_c": 0.282}, "rms_shift_from_the_pure_phase_A": 0.03}, "r²SCAN": {"a_b_c_A": [5.276, 5.061, 5.088]}, "PBEsol": {"a_b_c_A": [5.25, 5.042, 5.063]}, "LDA": {"a_b_c_A": [5.206, 5.006, 5.022]}, "gap_eV": {"r²SCAN+rVV10": 4.45, "r²SCAN": 4.45, "PBEsol": 3.92, "LDA": 3.94, "HSE06": 5.58}}, "monoclinic (P2₁/c)": {"search": "PET-MAD relaxed 3 starts, of which 3 kept this phase, and r²SCAN+rVV10 refined 2.", "r²SCAN+rVV10": {"a_b_c_A": [5.282, 5.118, 5.221], "angles_deg": [90.0, 90.0, 99.2], "volume_per_cation_site_A3": 34.83, "by_element": {"Zr": {"coordination": 6.7, "bond_A": 2.141, "bader_charge_e": 2.68}, "Hf": {"coordination": 6.7, "bond_A": 2.129, "bader_charge_e": 2.72}, "O": {"coordination": 3.4, "bond_A": 2.139, "bader_charge_e": -1.35}}}, "r²SCAN": {"a_b_c_A": [5.325, 5.145, 5.211], "angles_deg": [90.0, 90.0, 99.5]}, "PBEsol": {"a_b_c_A": [5.289, 5.12, 5.202], "angles_deg": [90.0, 90.0, 99.6]}, "LDA": {"a_b_c_A": [5.234, 5.075, 5.171], "angles_deg": [90.0, 90.0, 99.5]}, "gap_eV": {"r²SCAN+rVV10": 4.22, "r²SCAN": 4.22, "PBEsol": 3.64, "LDA": 3.65, "HSE06": 5.3}, "last_filled_and_first_empty_levels'_shifts_from_the_polar_phase_eV": {"HSE06": [0.01, -0.27]}}, "antipolar orthorhombic (Pbca)": {"search": "PET-MAD relaxed 3 starts, of which 3 kept this phase, and r²SCAN+rVV10 refined 2.", "r²SCAN+rVV10": {"a_b_c_A": [5.25, 5.022, 5.075], "volume_per_cation_site_A3": 33.45, "by_element": {"Zr": {"coordination": 6.8, "bond_A": 2.149, "bader_charge_e": 2.69}, "Hf": {"coordination": 6.9, "bond_A": 2.137, "bader_charge_e": 2.73}, "O": {"coordination": 3.5, "bond_A": 2.144, "bader_charge_e": -1.35}}}, "r²SCAN": {"a_b_c_A": [5.259, 5.035, 5.089]}, "PBEsol": {"a_b_c_A": [5.241, 5.014, 5.065]}, "LDA": {"a_b_c_A": [5.202, 4.977, 5.023]}, "gap_eV": {"r²SCAN+rVV10": 4.41, "r²SCAN": 4.39, "PBEsol": 3.85, "LDA": 3.89, "HSE06": 5.53}, "last_filled_and_first_empty_levels'_shifts_from_the_polar_phase_eV": {"HSE06": [-0.13, -0.18]}}, "tetragonal (P4₂/nmc)": {"search": "PET-MAD relaxed 3 starts, of which 3 kept this phase, and r²SCAN+rVV10 refined 2.", "r²SCAN+rVV10": {"a_b_c_A": [5.195, 5.073, 5.073], "volume_per_cation_site_A3": 33.42, "by_element": {"Zr": {"coordination": 6.7, "bond_A": 2.157, "bader_charge_e": 2.7}, "Hf": {"coordination": 6.5, "bond_A": 2.137, "bader_charge_e": 2.74}, "O": {"coordination": 3.3, "bond_A": 2.152, "bader_charge_e": -1.35}}, "rms_shift_from_the_pure_phase_A": 0.01, "share_of_Hf_and_Zr_with_eight_bonds_of_those_that_vacancies_allow": 1}, "r²SCAN": {"a_b_c_A": [5.22, 5.084, 5.084]}, "PBEsol": {"a_b_c_A": [5.176, 5.063, 5.063]}, "LDA": {"a_b_c_A": [5.109, 5.025, 5.024]}, "gap_eV": {"r²SCAN+rVV10": 4.7, "r²SCAN": 4.71, "PBEsol": 4.12, "LDA": 4.05, "HSE06": 5.81}, "last_filled_and_first_empty_levels'_shifts_from_the_polar_phase_eV": {"HSE06": [-0.21, 0.03]}}, "non-polar orthorhombic (Pbcn)": {"search": "PET-MAD relaxed 3 starts, of which 3 kept this phase, and r²SCAN+rVV10 refined 2.", "r²SCAN+rVV10": {"a_b_c_A": [5.676, 4.98, 5.202], "volume_per_cation_site_A3": 36.76, "by_element": {"Zr": {"coordination": 5.8, "bond_A": 2.096, "bader_charge_e": 2.7}, "Hf": {"coordination": 5.8, "bond_A": 2.082, "bader_charge_e": 2.74}, "O": {"coordination": 2.9, "bond_A": 2.092, "bader_charge_e": -1.36}}}, "r²SCAN": {"a_b_c_A": [5.727, 4.968, 5.23]}, "PBEsol": {"a_b_c_A": [5.684, 4.966, 5.198]}, "gap_eV": {"r²SCAN+rVV10": 5.1, "r²SCAN": 5.03, "PBEsol": 4.52, "HSE06": 6.24}, "last_filled_and_first_empty_levels'_shifts_from_the_polar_phase_eV": {"HSE06": [-0.4, 0.27]}}}, "r²SCAN+rVV10_structure_of_the_polar_phase": {"cell_A": [[10.521, 0.0, 0.0], [0.0, 10.101, 0.0], [0.0, 0.0, 10.146]], "fractional_positions": {"Zr": "0.0158 0.0085 0.9992; 0.0153 0.0084 0.5008; 0.9850 0.2413 0.2499; 0.0158 0.5085 0.9992; 0.0153 0.5084 0.5008; 0.9850 0.7413 0.2499; 0.2349 0.0086 0.2499; 0.2658 0.2416 0.9992; 0.2654 0.2417 0.5008; 0.2349 0.5086 0.2499; 0.2658 0.7416 0.9992; 0.2654 0.7417 0.5008; 0.5158 0.0085 0.9992; 0.5153 0.0084 0.5008; 0.4850 0.2413 0.2499; 0.5158 0.5085 0.9992; 0.5153 0.5084 0.5008; 0.4850 0.7413 0.2499; 0.7349 0.0086 0.2499; 0.7658 0.2416 0.9992; 0.7654 0.2417 0.5008; 0.7349 0.5086 0.2499; 0.7658 0.7416 0.9992; 0.7654 0.7417 0.5008", "Hf": "0.9840 0.2411 0.7501; 0.9840 0.7411 0.7501; 0.2339 0.0088 0.7501; 0.2339 0.5088 0.7501; 0.4840 0.2411 0.7501; 0.4840 0.7411 0.7501; 0.7339 0.0088 0.7501; 0.7339 0.5088 0.7501", "O": "0.1343 0.1443 0.1251; 0.1162 0.1440 0.3760; 0.1334 0.1442 0.6267; 0.1165 0.1446 0.8743; 0.0665 0.4102 0.1805; 0.1840 0.4103 0.4313; 0.0680 0.4091 0.6822; 0.1860 0.4117 0.9305; 0.1343 0.6443 0.1251; 0.1162 0.6440 0.3760; 0.1334 0.6442 0.6267; 0.1165 0.6446 0.8743; 0.0665 0.9102 0.1805; 0.1840 0.9103 0.4313; 0.0680 0.9091 0.6822; 0.1860 0.9117 0.9305; 0.3843 0.1057 0.1251; 0.3662 0.1060 0.3759; 0.3834 0.1058 0.6266; 0.3665 0.1054 0.8743; 0.3166 0.3398 0.1807; 0.4341 0.3397 0.4313; 0.3181 0.3409 0.6823; 0.4361 0.3383 0.9304; 0.3843 0.6057 0.1251; 0.3662 0.6060 0.3759; 0.3834 0.6058 0.6266; 0.3665 0.6054 0.8743; 0.3166 0.8398 0.1807; 0.4341 0.8397 0.4313; 0.3181 0.8409 0.6823; 0.4361 0.8383 0.9304; 0.6343 0.1443 0.1251; 0.6162 0.1440 0.3760; 0.6334 0.1442 0.6267; 0.6165 0.1446 0.8743; 0.5665 0.4102 0.1805; 0.6840 0.4103 0.4313; 0.5680 0.4091 0.6822; 0.6860 0.4117 0.9305; 0.6343 0.6443 0.1251; 0.6162 0.6440 0.3760; 0.6334 0.6442 0.6267; 0.6165 0.6446 0.8743; 0.5665 0.9102 0.1805; 0.6840 0.9103 0.4313; 0.5680 0.9091 0.6822; 0.6860 0.9117 0.9305; 0.8843 0.1057 0.1251; 0.8662 0.1060 0.3759; 0.8834 0.1058 0.6266; 0.8665 0.1054 0.8743; 0.8166 0.3398 0.1807; 0.9341 0.3397 0.4313; 0.8181 0.3409 0.6823; 0.9361 0.3383 0.9304; 0.8843 0.6057 0.1251; 0.8662 0.6060 0.3759; 0.8834 0.6058 0.6266; 0.8665 0.6054 0.8743; 0.8166 0.8398 0.1807; 0.9341 0.8397 0.4313; 0.8181 0.8409 0.6823; 0.9361 0.8383 0.9304"}}, "notes_on_the_results": {"doubts": ["In LDA, the Pbcn phase relaxed to a structure nearer to the tetragonal phase. It ended 0.04 Å rms from the pure tetragonal phase, with 0 atoms over 0.7 Å from its sites, and 4% of the way to the polar phase."]}, "run_times": ["one phase's search with PET-MAD, and its r²SCAN+rVV10 relaxations in our DFT code, 10 runs (96 atoms): 76 to 223 s each on 8 vCPUs (AMD EPYC, Intel Xeon).", "tighter r²SCAN+rVV10 relaxations of the phases in our DFT code, 5 runs (96 atoms): 47 to 80 s each on 8 vCPUs (AMD EPYC).", "r²SCAN+rVV10 single points in our DFT code, with a search for lower electronic states and Bader charges (96 atoms): 1,758 s on 8 vCPUs (AMD EPYC).", "the phases, bands and saddle relaxed again in r²SCAN, in our DFT code, with steps from PET-MAD (96 atoms): 2,015 s on 8 vCPUs (AMD EPYC).", "tighter r²SCAN relaxations of the phases in our DFT code (96 atoms): 285 s on 8 vCPUs (Intel Xeon).", "r²SCAN single points in our DFT code, with a search for lower electronic states (96 atoms): 827 s on 8 vCPUs (AMD EPYC).", "the phases, bands and saddle relaxed again in PBEsol, in our DFT code, with steps from PET-MAD (96 atoms): 1,095 s on 8 vCPUs (AMD EPYC).", "tighter PBEsol relaxations of the phases in our DFT code (96 atoms): 196 s on 8 vCPUs (AMD EPYC).", "PBEsol single points in our DFT code, with a search for lower electronic states (96 atoms): 140 s on 8 vCPUs (AMD EPYC).", "the phases, bands and saddle relaxed again in LDA, in our DFT code, with steps from PET-MAD (96 atoms): 2,256 s on 8 vCPUs (AMD EPYC).", "tighter LDA relaxations of the phases in our DFT code (96 atoms): 310 s on 8 vCPUs (Intel Xeon).", "LDA single points in our DFT code, with a search for lower electronic states (96 atoms): 256 s on 8 vCPUs (Intel Xeon).", "HSE06 single points in our DFT code, with a search for lower electronic states (96 atoms): 3,415 s on 16 vCPUs (Intel Xeon).", "r²SCAN+rVV10 single points in our DFT code, with a search for lower electronic states (96 atoms): 279 s on 8 vCPUs (Intel Xeon).", "HSE06 single points in our DFT code, with a search for lower electronic states (96 atoms): 70 s on one H100."]}